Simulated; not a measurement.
{"property": "core-level binding energies and their shifts (XPS)", "surface": "amorphous Al₂O₃ with 7.2 OH per nm²", "species": "Al(NMe2)3 (tris(dimethylamido)aluminium), after a reaction on the surface. It has become C6H19AlN3 (with H from the slab, bonded to the surface's Al and O). Within the slab 2 O–H bonds opened and 1 O–H bond formed.", "structure_from": "r²SCAN+rVV10 in our DFT code relaxed it, after a search with a learned potential. That search was for the whole adsorbate and met this product on the way, so other products may lie lower, and the barrier to it wasn't calculated. In that functional it lies at -3.39 eV from the clean slab and the free adsorbate.", "series": ["Core levels of the products of the adsorption of compounds of Al on amorphous Al₂O₃ with 7.2 OH per nm², changing the ligands", "Core levels of the products of the adsorption of Al(NMe2)3 on hydroxylated amorphous oxides, changing the oxide"], "slab": "The slab was cut from a glass that the learned potential PET-MAD-S 1.6 quenched from the melt, and that r²SCAN+rVV10 relaxed to zero stress. Its lower part is held, and carries three split water molecules. That potential placed the water, and annealed the slab, and r²SCAN+rVV10 then chose among several forms. Here its cell has 37 Al, 61 O, 32 H, 6 C and 3 N in all, on 1.11 nm², which makes 0.90 of the added species per nm². This is one patch of 1.1 nm² of one glass, whose sites differ from each other and from other patches'. The clean face is metastable, as a rearranged form of a slab of 111 atoms lies about 1.0 eV lower in r²SCAN+rVV10.", "definition": "A binding energy is the energy that takes one electron out of that atom's core shell, with the other electrons relaxed and the nuclei held, as in the main line of an X-ray photoelectron spectrum (XPS). It counts from the clean face's vacuum level, with the substrate's own lines held where they are on the clean face, as spectra are aligned in practice. A measured spectrum counts from the sample's Fermi level, and so lies several eV lower, so it's the distances between the lines here, the substrate's included, that compare with one. A shift is this line less the other, so that a positive one is a higher binding energy. Its initial-state part is the change in the depth of the shell's Kohn–Sham level without a hole, and its final-state part is the rest, which is negative where the hole is better screened. Satellites, multiplets and vibrations are left out.", "method": "Plane-wave PAW DFT in VASP 6.6.1, in r²SCAN, HSE06 and PBEsol, all on that one structure, with a cutoff of 450 eV, real-space projectors, Gaussian smearing of 0.05 eV, the Γ point, and the Coulomb kernel cut off across the vacuum. The PAW files are Al_GW, O, H, C and N_GW. Each energy is the difference of two self-consistent total energies, with and without the hole (ΔSCF). The hole is spherical and has no spin, and the rest of the core is frozen. The runs have no spin. The electron leaves the slab. Our own classical correction turns the thin slab, with a hole in every cell, into a thick solid with one hole. It treats the hole as a charge in a layered dielectric (after Komsa and Pasquarello, Phys. Rev. Lett. 110, 095505, 2013), whose permittivity is the slab's own answer to a field in r²SCAN. With a hole the bands' fillings are held, with few or no empty bands, so VASP's warnings of too few bands and of their order are expected. The energy is minimised until a step gains under 3 meV, or for at most 16 steps (twice, if those still gain over 30), in PBEsol from the ground state's orbitals, and then in each other functional from the last one's. That aims at the state which grows out of the ground state, though where the hole pulls an empty level down, electrons can drift into it. Charges are Bader's, from critic2, and count the hole's own. They're only a rough guide to a shift, since a hole makes its atom's basin swell, and the border between two atoms of one element moves easily. So a species' gain of Bader electrons overstates what the hole draws from the slab, most of all where its atom is bonded to the surface. A bond here is a distance within about 0.4 Å of the sum of two covalent radii. For H that is 0.3 Å, so a line's fragment may be named without an H that bridges to the surface.", "scale": "The calculation gives only differences, so each functional is made to match one measured line of each element, which no shift depends on: Al 2p3/2 at 72.7 eV from the Fermi level in aluminium (as given by Preobrajenski et al., 2021), with HSE06 made to match r²SCAN on AlCl3 gas instead; N 1s at 405.52 eV in NH3 gas (as given by Jana and Herbert, 2023); C 1s at 290.84 eV in CH4 gas (as given by Wang and Chong, 2025); O 1s at 539.9 eV in H2O gas (as given by Ozaki et al., 2016). ", "known_errors": "Our lab check was on OH, water and small molecules on oxides, half of them on TiO₂. r²SCAN missed 14 measured shifts between two lines of one element in one sample by 0.30 eV on average, or 11% of their mean size (HSE06 by 0.31 eV and PBEsol by 0.29 eV), and by 1.1 at most, and had the right sign in 14 of the 14 of 0.2 eV or more. It missed 4 distances between lines of unlike elements by 0.34 eV on average, or 0.16% (HSE06 by 0.26 eV and PBEsol by 0.53 eV), and by 0.5 at most. That met our own marks. It had no case like this one, with such a species on this sort of substrate, so these values' errors may be larger. The scale of Al is set in a metallic crystal, and carries over to other materials less well. On such scales r²SCAN's binding energies of gases were off from measurements by -0.1 to +0.1 eV for Sn, -1.2 to -0.3 eV for Ti, -1.1 to -0.3 eV for Cr, +0.3 to +0.4 eV for Fe and +0.2 to +0.9 eV for Co (at most 0.3%), and no other element was tested. A distance between such a line and another element's has that error too, and shifts between like compounds should be surer. On the molecules by which we chose the PAW files, r²SCAN's shifts differed on average from those of all-electron PySCF, whose whole core relaxes, by 0.15 eV for Al (6%; 6 molecules; 0.09 eV in the final-state part alone), 0.04 eV for N (1%; 8 molecules; 0.02 eV in the final-state part alone), 0.05 eV for C (1%; 10 molecules; 0.03 eV in the final-state part alone) and 0.03 eV for O (2%; 8 molecules; 0.05 eV in the final-state part alone). In tests on a few insulators and semiconductors, a line moved by 0.03 eV on average and 0.16 at most with the holes twice as far apart, at the same coverage (21 holes, in PBEsol); by 0.03 eV on average and 0.10 at most with a thicker slab (9 holes, in PBEsol); by 0.01 eV on average and 0.08 at most with a finer k-mesh (15 holes, in PBEsol); by 0.03 eV on average and 0.13 at most with a cutoff of 600 eV and exact projectors (9 holes, in r²SCAN). Between our thin slabs of one compound, the distance of the substrate's own lines from each other varies by up to about 0.4 eV (0.7 in SrTiO₃). No shift of a surface species from a free molecule was checked against measurements, and such a one also has the error of the face's vacuum level. The lines are for this coverage, and include the field of the species in the other cells. In three PBEsol tests outside metals, a quarter of the coverage moved a line by 0.14 to 0.37 eV, or 14 to 27% of the species' change to the vacuum level. A line also depends on its structure: bonds 0.02 Å shorter moved one molecule's Hf 4f by 0.22 eV.", "substrate": {"about": "Its own lines are of a hole on one atom near the clean slab's middle, which is only 5 Å under its outermost atoms, moved by their initial-state shifts to the mean of that element's atoms there.", "binding_energy_eV": {"Al 2p3/2": {"r²SCAN": 79.2, "HSE06": 79.16, "PBEsol": 78.93}, "O 1s": {"r²SCAN": 536.03, "HSE06": 535.99, "PBEsol": 536.04}}, "standard_deviation_of_those_atoms'_levels_in_r²SCAN_eV": {"Al": 0.38, "O": 0.44}, "electronic_permittivity_in_the_slab's_middle_in_r²SCAN": 2.8, "change_of_the_vacuum_level_from_the_clean_face's_in_r²SCAN_eV": -1.1}, "lines": [{"line": "Al 2p3/2", "atom": "Al1", "which_is": "Al in C6H19AlN3, bonded to 3 N, and to O of the surface", "atoms_like_it_with_itself": 1, "bond_lengths_ang": {"N": [1.81, 1.9, 1.99], "surface O": [1.75]}, "height_over_the_clean_face's_outermost_heavy_atom_ang": 0.4, "binding_energy_eV": {"r²SCAN": 79.26, "HSE06": 79.24, "PBEsol": 79.05}, "shifts": [{"from": "the substrate's own line", "eV": {"r²SCAN": 0.06, "HSE06": 0.09, "PBEsol": 0.12}, "initial-state_part_in_r²SCAN_eV": 0.09, "final-state_part_in_r²SCAN_eV": -0.03}, {"from": "free Al(NMe2)3's Al bonded to 3 N", "eV": {"r²SCAN": 0.58, "HSE06": 0.56, "PBEsol": 0.49}, "initial-state_part_in_r²SCAN_eV": 1.3, "final-state_part_in_r²SCAN_eV": -0.72}], "in_r²SCAN": {"bader_charge_without_and_with_the_hole_e": [2.42, 2.77], "species'_gain_of_bader_electrons_with_the_hole": 0.2, "correction_for_the_hole's_images_already_included_eV": 3.08}}, {"line": "N 1s", "atom": "N2", "which_is": "N in C6H19AlN3, bonded to 2 C and Al, and to Al of the surface", "atoms_like_it_with_itself": 1, "bond_lengths_ang": {"C": [1.47, 1.47], "Al": [1.9], "surface Al": [2.1]}, "height_over_the_clean_face's_outermost_heavy_atom_ang": 0.1, "binding_energy_eV": {"r²SCAN": 404.14, "HSE06": 404.21, "PBEsol": 404.23}, "shifts": [{"from": "free Al(NMe2)3's N bonded to 2 C and Al", "eV": {"r²SCAN": 0.71, "HSE06": 0.76, "PBEsol": 0.64}, "initial-state_part_in_r²SCAN_eV": 1.5, "final-state_part_in_r²SCAN_eV": -0.79}], "in_r²SCAN": {"bader_charge_without_and_with_the_hole_e": [-1.53, -1.32], "species'_gain_of_bader_electrons_with_the_hole": 0.12, "correction_for_the_hole's_images_already_included_eV": 3.05}}, {"line": "C 1s", "atom": "C3", "which_is": "C in C6H19AlN3, bonded to 3 H and N", "atoms_like_it_with_itself": 4, "bond_lengths_ang": {"H": [1.09, 1.1, 1.11], "N": [1.45]}, "height_over_the_clean_face's_outermost_heavy_atom_ang": 2.4, "binding_energy_eV": {"r²SCAN": 291.2, "HSE06": 291.25, "PBEsol": 291.11}, "shifts": [{"from": "free Al(NMe2)3's C bonded to 3 H and N", "eV": {"r²SCAN": 0.15, "HSE06": 0.19, "PBEsol": 0.08}, "initial-state_part_in_r²SCAN_eV": 0.89, "final-state_part_in_r²SCAN_eV": -0.74}], "in_r²SCAN": {"bader_charge_without_and_with_the_hole_e": [0.42, -0.76], "species'_gain_of_bader_electrons_with_the_hole": 0.09, "range_of_the_like_atoms'_initial-state_shifts_from_this_one_eV": [-0.25, 0.11], "correction_for_the_hole's_images_already_included_eV": 3.28}}, {"line": "C 1s", "atom": "C4", "which_is": "C in C6H19AlN3, bonded to 3 H and N", "atoms_like_it_with_itself": 2, "bond_lengths_ang": {"H": [1.09, 1.09, 1.09], "N": [1.48]}, "height_over_the_clean_face's_outermost_heavy_atom_ang": 1.7, "binding_energy_eV": {"r²SCAN": 291.86, "HSE06": 291.93, "PBEsol": 291.74}, "shifts": [{"from": "free Al(NMe2)3's C bonded to 3 H and N", "eV": {"r²SCAN": 0.82, "HSE06": 0.87, "PBEsol": 0.71}, "initial-state_part_in_r²SCAN_eV": 1.54, "final-state_part_in_r²SCAN_eV": -0.72}], "in_r²SCAN": {"bader_charge_without_and_with_the_hole_e": [0.32, -0.76], "species'_gain_of_bader_electrons_with_the_hole": 0.1, "range_of_the_like_atoms'_initial-state_shifts_from_this_one_eV": [0.0, 0.25], "correction_for_the_hole's_images_already_included_eV": 3.22}}, {"line": "N 1s", "atom": "N5", "which_is": "N in C6H19AlN3, bonded to 2 C and Al", "atoms_like_it_with_itself": 1, "bond_lengths_ang": {"C": [1.45, 1.45], "Al": [1.81]}, "hydrogen_bonds": ["accepted from O, 1.97 Å from the H"], "height_over_the_clean_face's_outermost_heavy_atom_ang": 1.1, "binding_energy_eV": {"r²SCAN": 403.37, "HSE06": 403.42, "PBEsol": 403.48}, "shifts": [{"from": "free Al(NMe2)3's N bonded to 2 C and Al", "eV": {"r²SCAN": -0.07, "HSE06": -0.03, "PBEsol": -0.12}, "initial-state_part_in_r²SCAN_eV": 0.63, "final-state_part_in_r²SCAN_eV": -0.7}], "in_r²SCAN": {"bader_charge_without_and_with_the_hole_e": [-1.48, -1.3], "species'_gain_of_bader_electrons_with_the_hole": 0.12, "correction_for_the_hole's_images_already_included_eV": 3.15}}, {"line": "N 1s", "atom": "N6", "which_is": "N in C6H19AlN3, bonded to H, 2 C and Al", "atoms_like_it_with_itself": 1, "bond_lengths_ang": {"H": [1.04], "C": [1.47, 1.48], "Al": [1.99]}, "hydrogen_bonds": ["donated to O, 1.70 Å from the H"], "height_over_the_clean_face's_outermost_heavy_atom_ang": 1.5, "binding_energy_eV": {"r²SCAN": 405.95, "HSE06": 406.08, "PBEsol": 405.95}, "shifts": [{"from": "free Al(NMe2)3's N bonded to 2 C and Al", "eV": {"r²SCAN": 2.52, "HSE06": 2.63, "PBEsol": 2.36}, "initial-state_part_in_r²SCAN_eV": 2.95, "final-state_part_in_r²SCAN_eV": -0.43}], "in_r²SCAN": {"bader_charge_without_and_with_the_hole_e": [-1.36, -1.27], "species'_gain_of_bader_electrons_with_the_hole": 0.12, "correction_for_the_hole's_images_already_included_eV": 3.2}}, {"line": "O 1s", "atom": "O7", "which_is": "surface O bonded to 2 Al, and to Al of the species", "atoms_like_it_with_itself": 1, "bond_lengths_ang": {"Al": [1.82, 1.94], "species Al": [1.75]}, "hydrogen_bonds": ["accepted from O, 1.89 Å from the H"], "height_over_the_clean_face's_outermost_heavy_atom_ang": -1.3, "binding_energy_eV": {"r²SCAN": 536.17, "HSE06": 536.12, "PBEsol": 536.22}, "shifts": [{"from": "the substrate's own line", "eV": {"r²SCAN": 0.14, "HSE06": 0.12, "PBEsol": 0.18}, "initial-state_part_in_r²SCAN_eV": 0.12, "final-state_part_in_r²SCAN_eV": 0.02}], "in_r²SCAN": {"bader_charge_without_and_with_the_hole_e": [-1.64, -0.94], "correction_for_the_hole's_images_already_included_eV": 2.93}}, {"line": "Al 2p3/2", "atom": "Al8", "which_is": "surface Al bonded to 5 O, and to N of the species", "atoms_like_it_with_itself": 1, "bond_lengths_ang": {"O": [1.83, 1.88, 1.94, 1.94, 2.12], "species N": [2.1]}, "height_over_the_clean_face's_outermost_heavy_atom_ang": -1.9, "binding_energy_eV": {"r²SCAN": 79.62, "HSE06": 79.59, "PBEsol": 79.32}, "shifts": [{"from": "the substrate's own line", "eV": {"r²SCAN": 0.43, "HSE06": 0.43, "PBEsol": 0.38}, "initial-state_part_in_r²SCAN_eV": 0.52, "final-state_part_in_r²SCAN_eV": -0.09}], "in_r²SCAN": {"bader_charge_without_and_with_the_hole_e": [2.5, 2.89], "correction_for_the_hole's_images_already_included_eV": 2.88}}], "agreement_of_the_functionals": {"shifts_whose_sign_they_agree_on": 6, "shifts_whose_sign_they_disagree_on": 0, "other_shifts_within_0.1_eV_of_zero_in_one_or_more": 3, "their_mean_span": "0.11 eV, or 18% of the shifts' mean size"}, "clean_face's_top_atoms'_binding_energies_in_r²SCAN_eV": ["O bonded to H and 2 Al, 1.3 Å deep: 537.32", "O bonded to H and 2 Al, 2.4 Å deep: 537.54", "Al bonded to 5 O, 1.4 Å deep: 79.40", "Al bonded to 5 O, 3.2 Å deep: 79.84", "O bonded to H and Al, 0.0 Å deep: 536.31", "O bonded to H and Al, 0.5 Å deep: 537.19", "O bonded to H and 3 Al, 2.9 Å deep: 537.35", "Al bonded to 6 O, 2.8 Å deep: 79.67", "O bonded to 3 Al, 2.8 Å deep: 535.97", "O bonded to 3 Al, 2.8 Å deep: 536.76", "Al bonded to 4 O, 3.0 Å deep: 79.31", "O bonded to 2 Al, 2.5 Å deep: 535.84"], "structure": {"about": "In Å, with z along the outward normal. The atoms with lines are numbered, and the rest of the species and the slab's nearest atoms follow.", "cell_ang": [[10.363, 0.0, 0.0], [-0.074, 10.699, 0.0], [0.0, 0.0, 25.0]], "atoms": ["Al1 0.00 0.00 0.00", "N2 -1.77 -0.66 -0.21", "C3 1.22 -1.59 2.05", "C4 1.40 2.06 1.36", "N5 1.31 -1.03 0.71", "N6 0.00 1.62 1.16", "O7 0.03 0.54 -1.66", "Al8 -1.38 -0.65 -2.27", "H -0.43 2.38 0.59", "C 2.68 -0.92 0.27", "H 2.72 -0.42 -0.71", "H 3.30 -0.33 0.97", "H 3.16 -1.90 0.15", "H 0.18 -1.71 2.36", "H 1.74 -0.97 2.80", "H 1.68 -2.59 2.09", "C -0.69 1.50 2.45", "H 1.92 1.34 1.99", "H 1.42 3.05 1.82", "H 1.92 2.12 0.40", "H -0.59 2.43 3.02", "H -1.74 1.29 2.30", "H -0.24 0.69 3.03", "C -2.89 0.26 0.07", "C -2.10 -1.98 0.34", "H -2.67 1.27 -0.26", "H -3.14 0.26 1.14", "H -3.79 -0.07 -0.46", "H -1.24 -2.66 0.25", "H -2.95 -2.41 -0.20", "H -2.37 -1.91 1.40", "O -0.50 3.22 -0.89", "Al 0.98 0.76 -3.20", "O -0.31 -2.13 -2.26", "O -2.95 -1.58 -2.74", "H -0.39 2.35 -1.31", "O -2.48 0.87 -2.80", "H 1.20 -2.85 -0.03", "O -0.36 -0.31 -4.10", "H 2.12 2.40 -1.80", "H -2.28 -4.38 -1.18", "H 4.31 1.56 -0.40", "O 1.95 -0.76 -3.13", "O -1.41 -4.71 -1.39", "O 1.11 -3.76 -0.36", "Al -3.82 -0.14 -3.33", "O -0.15 2.37 -3.68", "Al 0.20 -3.78 -1.81", "O 2.38 1.79 -2.50", "Al 0.64 -1.88 -3.83", "Al 3.67 -0.92 -3.36", "O 4.45 2.32 -0.96", "O -5.47 0.30 -2.78", "O 4.04 -2.53 -2.85", "Al -2.94 -2.91 -3.90"]}, "run_times": ["the ground state of a slab in VASP, in PBEsol and then r²SCAN and then HSE06, with its answer to a field (139 atoms): 1,641 s on 16 vCPUs (Intel Xeon).", "a core hole of a slab in VASP, in PBEsol and then r²SCAN and then HSE06, 8 runs (139 atoms): 379 to 684 s each on 16 vCPUs (AMD EPYC, Intel Xeon)."]}